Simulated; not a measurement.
{"formula": "Zr6CoIn2", "space_group": "P-62m", "property": "vacancy", "of": {"defect": "Zr vacancy", "site": ["Zr", "3f", 0.3899, 0, 0], "charge": 0}, "method": {"name": "r²SCAN supercell, relaxed in a fixed cell", "program": "dft", "known_error": "In 25 pure metals the vacancy's energy was 0.3 eV from the measured one on average and up to 1.1 eV off; no alloy or metallic compound was checked, and of magnetic compounds only two oxides, whose O vacancies were 0.3 and 0.9 eV too high."}, "notes": ["It is in a ferromagnetic supercell of 54 atoms that repeats every 10.6 Å.", "In the compound the chemical potential of Zr is at most its element's, and wherever it is lower, the vacancy costs less by as much.", "An element's sites are numbered in the order in which the structure lists them.", "The remaining notes are on the crystal's structure and ground state.", "r²SCAN puts the magnetic metals Cr, Fe and Co too low in energy beside many of their compounds, so one that has been made can seem unstable, most of all where that element is among its competing phases."], "caution": "The crystal's structure or ground state is in some doubt; see the notes after the results.", "values": {"formation_energy_with_its_atom_put_in_its_element_eV": 2.39, "the_same_with_no_atom_moved_eV": 2.64, "element_as": "ω-Zr (space group P6/mmm, lower in r²SCAN than its usual form)", "change_of_net_moment_muB": -0.7}, "structure": {"cell": {"a": 8.125, "c": 3.394}, "sites": [["Zr", "3f", 0.3899, 0, 0], ["Zr", "3g", 0.7607, 0, 0.5], ["Co", "1a", 0, 0, 0], ["In", "2d", "1/3", "2/3", 0.5]], "relaxed_in": "r²SCAN", "starting_structure": "a calculated one from the Materials Cloud three-dimensional crystals database, as copied in the data set Massive Atomic Diversity"}, "ground_state": {"method": "r²SCAN", "program": "dft", "energy_above_hull_meV_per_atom": 23, "magnetic_order": "ferromagnetic", "kind_of_order_is_decided_in_this_method": false}, "notes_on_the_results": {"notes": ["Of the sites that DFT relaxed, the cheapest is Zr1.", "Relaxing moves the nearest atoms: 4 In by 0.15 Å inwards on average; 1 Co by 0.09 Å outwards; 8 Zr by between 0.02 Å inwards and 0.10 Å outwards.", "A learned potential (PET-OMat) gave DFT its first guesses, and found no other low minimum by pushing the atoms around this vacancy. Also relaxed: Zr2, 0.83 eV higher (its largest move is Zr's 0.42 Å and its shortest new contact is Co–Zr at 2.76 Å). That comparison is only on the relaxation's coarser k-points.", "The remaining notes are on the crystal's structure and ground state.", "The magnetic order is undecided, since a rougher run with opposed spins, which are slight within the atomic spheres, ended near or below parallel spins and wasn't followed up. DFT often gives a metal weak moments that the real one lacks, so this one's may not be real."]}, "run_times": {"this_property": ["The learned potential PET-OMat, relaxations of a supercell with a vacancy (53 atoms, 2 defect positions): 34 s on 16 vCPUs (AMD EPYC).", "r²SCAN relaxation in a fixed cell, 4 runs (3×3×3 k-mesh, spin-polarised): from 4.3 min (54 atoms, 5 steps) to 16 min (53 atoms, 8 steps) on 16 vCPUs (AMD EPYC), summing to 40 min.", "r²SCAN single point, 2 runs (9 atoms, spin-polarised): 21 s (162 k-points) and 5.4 min (672 k-points) on 4 vCPUs.", "r²SCAN single point, 4 runs (53 atoms, spin-polarised): from 2.4 min (3×3×3 k-mesh) to 7.3 min (112 k-points) on 16 vCPUs (AMD EPYC), summing to 19 min.", "Together these used 16 vCPU-hours.", "Its runs, timed or not, include those on the perfect crystal, but not any shared ones behind its element's energy."]}}